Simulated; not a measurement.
{"formula": "Ba2MgAs2", "space_group": "Cmc2_1", "property": "point defect", "of": {"defect": "Ba on Mg's site"}, "method": {"name": "HSE06 supercell at one k-point, with the atoms held where r²SCAN+rVV10 left them after a search in PBEsol, and corrected for its size", "program": "VASP 6.6.1, with our DFT code for the band gap and the permittivities, and pydefect 0.10.1 for the correction"}, "notes": ["Charges from +2 to −2 were calculated, in a supercell of 50 atoms whose images lie 12.1 Å apart. There, at one mean-value k-point, away from Γ, VASP relaxed 15 defect structures with PBEsol, and then, with r²SCAN+rVV10, the best at each charge that the defect held. A relaxation stops, often at its first step in the second functional, once it is predicted to gain under 4 meV more in the first or 8 meV in the second, and that gain is counted. One that runs out of steps may have up to 50 meV left. The size correction (after Kumagai and Oba) uses a static permittivity of 15.2 to 15.7 by axis.", "An electron that might trap itself beside it wasn't sought. Only the nearest neighbours are listed, so longer bonds may be left out.", "The remaining notes are on the crystal's structure and ground state.", "The gap in r²SCAN+rVV10 is typically 20 to 30% too narrow, by our tests."], "caution": "Some of these results are doubtful; see the notes after them.", "structure": {"cell": {"a": 4.58, "b": 17.3, "c": 8.138}, "sites": [["Ba", "4a", 0, 0.0422, 0], ["Ba", "4a", 0, 0.2037, 0.3275], ["Mg", "4a", 0, 0.4072, 0.1411], ["As", "4a", 0, 0.168, 0.7135], ["As", "4a", 0, 0.4437, 0.8031]], "relaxed_in": "r²SCAN+rVV10", "starting_structure": "a calculated one from the Open Quantum Materials Database"}, "values": {"host_band_gap_eV": 1.46, "stable_charges": [0], "transition_levels": []}, "ground_state": {"method": "r²SCAN+rVV10", "program": "our DFT code", "energy_above_hull_meV_per_atom": 0, "magnetic_order": "none"}, "notes_on_the_results": {"notes": ["VASP then ran HSE06 on two of the defect's structures and on the perfect cell, with the atoms held. Those are the states that were stable in r²SCAN or might become so, and the hybrid hasn't tested any other charge. The valence-band top is the perfect cell's highest level, moved by r²SCAN's step from its k-point to the true top, and the gap of 1.5 eV is HSE06's by our DFT code.", "The defect is neutral at every Fermi level, with no level found in the gap. No positive state was found to be stable in the gap (though the crossing (+1/0) lies only 0.20 eV inside the valence band). No negative state was found to be stable in the gap.", "Counting from the valence-band top, the study from r²SCAN+rVV10's energies, in the same gap, has no level in the gap.", "At a charge of 0, it has 4 As at 3.06 to 3.14 Å and 2 Ba at 3.55 Å, where Mg had 4 As at 2.70 to 2.90 Å and 2 Ba at 3.47 Å.", "Another form of this crystal is 2 meV per atom lower, so this one may be unstable to a distortion that this supercell can't hold."], "on_the_method": {"known_error": "This sort of defect wasn't checked systematically, but donors' levels deeper than 0.1 eV were 0.3 eV from measured ones on average, and anion vacancies' 0.5 eV."}}, "run_times": {"this_property": ["Our DFT code, r²SCAN single point, 2 runs (10 atoms): 12 s (36 k-points) and 25 s (144 k-points) on 4 vCPUs (AMD EPYC).", "Our DFT code, r²SCAN single point with band energies, 2 runs (10 atoms, 36 k-points): 18 s (bands at 17 k-points) and 36 s (bands at 62 k-points) on 4 vCPUs (AMD EPYC).", "Our DFT code, HSE06 single point with band energies (10 atoms, 48 k-points, bands at 2 k-points): 2.8 min on 16 vCPUs (AMD EPYC).", "Our DFT code, r²SCAN single point with band energies (10 atoms, 80 k-points, bands at 4 k-points): 18 s on 4 vCPUs (AMD EPYC).", "Our DFT code, r²SCAN DFPT Γ-point phonons, permittivity and Born charges with their ground state (10 atoms, 80 k-points, further k-points of its own for the field's response): 79 s on 16 vCPUs (AMD EPYC).", "pydefect, finite-size charge corrections, 16 runs: 2 to 3 s each on 4 vCPUs, summing to 35 s.", "Its runs, timed or not, include those on the perfect crystal, and the semilocal search for the defect's structures."]}}